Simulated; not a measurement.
{"formula": "Cr(Se2O5)(SeO4)", "space_group": "Cc", "property": "magnetic ordering temperature, exchange couplings and magnons", "method": {"name": "r²SCAN fit to collinear orders' energies, with a classical Monte Carlo", "program": "The DFT code and UppASD 6.0.2", "known_error": "On insulators in our tests, it came within a quarter of the measured ordering temperature for 8 of 17, and was mostly too high."}, "notes": ["The couplings are from the energies of collinear orders, with the relaxed crystal held. 16 runs were made, in cells of up to 52 atoms. The k-meshes have 24 to 60 points.", "The Curie–Weiss temperature is much rougher than an ordering temperature, and can have the wrong sign where couplings compete.", "A coupling's neighbours are the number of such pairs that an atom of its first site has, on average.", "With the same couplings, quantum spins S would have mean-field and Curie–Weiss temperatures (S + 1)/S times as large as these classical ones.", "For Cr, Mn, Fe and Ni, r²SCAN's couplings are about 1.2 to 2.2 times too strong (judging by Alaei et al., arXiv:2504.15764). Classical spins order too low, which partly hides that in the temperature.", "The remaining notes are on the crystal's structure and ground state.", "r²SCAN can choose the wrong magnetic order, or give one to a crystal that really has none."], "caution": "The crystal's structure or ground state is in some doubt; see the notes after the results.", "values": {"curie_temperature_K": 12, "mean_field_temperature_K": 16, "curie_weiss_temperature_K": 16, "model_keeps_the_order": true, "magnon_bandwidth_meV": 7.0, "spin_wave_stiffness_meV_Å2": 24, "exchange_stiffness_pJ_per_m": 0.1, "mean_spins_with_what_they_induce_μB": {"Cr": 2.0}, "chief_couplings": [{"pair": "Cr–Cr", "distance_Å": 5.45, "neighbours": 2, "J_meV": 0.82}, {"pair": "Cr–Cr", "distance_Å": 5.89, "neighbours": 2, "J_meV": 0.52}, {"pair": "Cr–Cr", "distance_Å": 6.03, "neighbours": 2, "J_meV": 0.41}, {"pair": "Cr–Cr", "distance_Å": 7.9, "neighbours": 2, "J_meV": 0.15}, {"pair": "Cr–Cr", "distance_Å": 7.9, "neighbours": 2, "J_meV": 0.04}, {"pair": "Cr–Cr", "distance_Å": 8.25, "neighbours": 2, "J_meV": 0.06}]}, "structure": {"cell": {"a": 13.767, "b": 7.737, "c": 9.07, "beta": 127.82}, "sites": [["Cr", "4a", 0, 0.243, 0], ["Se", "4a", 0.0759, 0.4597, 0.7878], ["Se", "4a", 0.2496, 0.0062, 0.2571], ["Se", "4a", 0.3708, 0.478, 0.6357], ["O", "4a", 0.0579, 0.4562, 0.9554], ["O", "4a", 0.0651, 0.324, 0.2461], ["O", "4a", 0.1479, 0.1517, 0.0837], ["O", "4a", 0.1858, 0.0917, 0.832], ["O", "4a", 0.2383, 0.4378, 0.9164], ["O", "4a", 0.3111, 0.1057, 0.6855], ["O", "4a", 0.351, 0.154, 0.4206], ["O", "4a", 0.4232, 0.3286, 0.2463], ["O", "4a", 0.4509, 0.4665, 0.5519]], "relaxed_in": "r²SCAN", "starting_structure": "a calculated one from the Alexandria database"}, "ground_state": {"method": "r²SCAN", "program": "dft", "energy_above_hull_meV_per_atom": 73, "magnetic_order": "ferromagnetic"}, "notes_on_the_results": {"notes": ["They are fitted to E = −Σ J e·e over pairs of unit vectors, so a positive J favours parallel spins. There are 7 couplings, out to 8.2 Å, which take in those of longer bonds. Of the couplings, 1 is too small to tell from none, and taken as none. The fit has no separate term for one bond within that reach, at 8.25 Å, so its coupling is either missing or taken in by others. The fit misses the energies by 0.02 meV per spin, where those energies span 3.5 meV per spin.", "All of one atom's couplings add up to: Cr +4.02 meV.", "In the model this order is stable against every small turn, so no spiral, canting or other order lies lower.", "The magnons are from linear spin-wave theory without anisotropy. Their stiffness is the geometric mean of three principal values that run from 18 to 32 meV Å².", "The remaining notes are on the crystal's structure and ground state.", "Without a U, the gap in r²SCAN of a compound with moments on an open d shell can be several times too narrow."]}, "run_times": {"this_property": ["r²SCAN single point, 16 runs (spin-polarised): from 16 s (26 atoms, 60 k-points) to 73 s (52 atoms, 32 k-points) on 16 vCPUs (AMD EPYC), summing to 12 min.", "UppASD, classical Heisenberg Monte Carlo temperature scan with the model's ground state and spin waves (2 spins and 12 couplings per cell, supercells of some thousands of spins): 21 s on 16 vCPUs (AMD EPYC).", "Together these used 3.3 vCPU-hours."]}}